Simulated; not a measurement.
{"what": "Modifying a surface, as before an etch: added S, on bare Rh(100)", "coverage": "12 S atoms in the cell, which is 10.5 per nm², or 3/4 for each (1×1) cell of the unreconstructed face", "series": "The coverage changes, through 1, 4, 8, 12 and 16 in the cell.", "method": "Plane-wave PAW DFT in our DFT code, with a smooth cutoff centred on 570 eV, a Γ-centred 3×3 mesh, a dipole correction, and Gaussian smearing of 0.2 eV, extrapolated to zero. Slabs and gases were relaxed in r²SCAN+rVV10. RPBE and rev-vdW-DF2 are single points on the r²SCAN+rVV10 structures and lattice, and of those only rev-vdW-DF2 has dispersion. The cell keeps the untreated lattice, so a modified layer can be strained. Energies have no zero-point, thermal or spin–orbit terms, and none is a barrier. Each slab's energy had a search for lower electronic states, spin-polarised ones included. Each gas is the lowest of a few shapes, in each functional's own lowest spin, which needn't be the measured ground state.", "starting_surface": "Rh₈₀, over 114.8 Å². The slab was cut from the bulk crystal, with 5 atomic layers. The lowest 2 are held at the bulk's places.", "search": "Basin hopping with short anneals, on the learned potentials PET-MAD-XS and PET-MAD-S (1.6), which have no spin, tried 19,214 structures, with the added atoms on the surface, in its bonds and beneath it. From the lowest, 200 more were tried on another learned potential. The lowest structures on like materials, at a lower coverage (repeated at other sites) and with other added elements were also tried here, first on a learned potential. The surface's own atoms could move, but none was added or lost. A structure didn't count if a molecule had come off, if two like added atoms had bonded, if one lay among the held atoms, or if it stood over 6 Å above the starting top. DFT calculated 18 of them and relaxed 4, with PET-MAD-S choosing the optimiser's steps. DFT ranked them without spin, apart from the few that had a search for lower states, and then tried 16 of the others again with spin. The lowest in this cell needn't be the real surface's form, nor one that it can reach.", "known_errors": "This kind's check against measurements passed for structures, and missed for energies and levels. In r²SCAN+rVV10, 25 bond lengths of adatoms on metals, Si and Ge were off by a mean 1.3% (0.03 Å), and the commonest site was right in all 30 layers, though for I on Ni(100) the lowest structure was a rebuilt one, and not the measured overlayer. It overbound H, O, Cl and I on metals by a mean 12% of the bond to the free atom (0.41 eV in 14 cases, against a mark of 8%), and by 28% in the four with a halogen. On those 14, rev-vdW-DF2 erred by 12% and RPBE by 5%. They take the lowest calculated coverage, which can be below the measured one. In r²SCAN+rVV10, eight changes of a work function, ionisation energy or electron affinity were off by a mean 38% (0.51 eV, against a mark of 25%), and 11 of 12 measured signs were right. The largest error was 87% (2.6 eV), for O on diamond, where the search found a rebuilt layer that the real surface needn't have. Against nine measured enthalpies of reactions among main-group gases, the bare electronic energies were off by a mean 2% (0.16 eV) in r²SCAN+rVV10, 8% in RPBE, 5% in rev-vdW-DF2 and 2% in HSE06. Against four of tungsten's fluorides, which also lack spin–orbit coupling, r²SCAN+rVV10 overbound by a mean 7% (0.9 eV). Removal energies haven't been checked against measurements, and aren't etch rates. They can jump by several eV between coverages, with how well the hole heals. Of about 1,600 whose remaining atoms another calculation also reached, a fifth were over 10% lower with the rest in its lowest known form. RPBE's removal energies can be far below the others'. In one test each on Si, TiN and HfO₂, relaxing the slabs in RPBE at its own volume raised them by 1, 5 and 19% (up to 0.65 eV), which closed under a fifth of that difference. A second search, twice as hard and from another seed, ended over 0.05 eV a cell above or below the first in 3 of 78 plain overlayers, and in 33 of 76 rebuilt layers. Those 33 differed by a median 3% of the mean reaction energy (0.04 eV), and four by over 10%. On the same structures and one k-point, VASP differed from our DFT code by a mean 0.7% in both 173 reaction energies (0.01 eV) and 100 removal energies (0.03 eV). Lower structures can still have been missed. A rebuilt layer's shift of levels depends on the structure that its search ended in, which all the methods share. In 76 such layers a second search moved it by a mean 22% (0.24 eV) in r²SCAN+rVV10, and by up to 2 eV, with a change of sign. It moved 78 plain overlayers' shifts by a mean 4%, and seven of those by 0.05 to 0.5 eV.", "doubts": ["Some of these results are doubtful; see the notes after them."], "lowest_structure_in_r²SCAN+rVV10": "Back bonds broken in the cell: 12. Added atoms that lie beneath a neighbour: 3. Atoms other than H, N, O, S and halogens that lie over 1.2 Å from the starting places that they best match: 3 Rh (up to 1.8 Å; 3 lifted by over 1.5 Å, and at most 1.8).", "reaction_energies_eV (negative is downhill)": [{"reaction": "1/2 S₂(g) → S(surface)", "mean_from_the_starting_surface": {"r²SCAN+rVV10": -2.86, "RPBE": -2.08, "rev-vdW-DF2": -2.64}, "methods_on_its_sign": "they agree", "mean_from_8_to_12_in_the_cell": {"r²SCAN+rVV10": -0.99, "RPBE": -0.41, "rev-vdW-DF2": -0.9}}, {"reaction": "S(g) → S(surface)", "mean_from_the_starting_surface": {"r²SCAN+rVV10": -5.28, "RPBE": -4.42, "rev-vdW-DF2": -5.1}, "methods_on_its_sign": "they agree"}, {"reaction": "H₂S(g) → S(surface) + H₂(g)", "mean_from_the_starting_surface": {"r²SCAN+rVV10": -2.04, "RPBE": -1.31, "rev-vdW-DF2": -1.88}, "methods_on_its_sign": "they agree"}], "taking_off_an_atom": {"about": "The energy to take one atom of the surface into the gas, alone or with ligands from within 5 Å. PET-MAD-S ranked up to 12 unlike atoms that have enough within that reach, mostly with only their own and the nearest others, and DFT relaxed what the easiest of those left behind. That had no further search, so each value is an upper bound on its reaction's energy in this cell. A lone atom was taken from a modified site. Bonds and moves are net changes, since a like atom can drop into the hole. Only these products were tried.", "from_this_surface": [{"leaves_as": "Rh(g)", "its_unpaired_electrons_in_r²SCAN+rVV10": 3, "energy_eV": {"r²SCAN+rVV10": 6.47, "RPBE": 5.47, "rev-vdW-DF2": 6.58}, "methods_on_the_sign": "they agree", "bonds_cut": {"Rh–Rh": 4, "Rh–S": 4}, "atoms_tried": 9, "largest_move_of_the_rest_Å": 0.44, "doubts": ["Some of these results are doubtful; see the notes after them."], "notes_on_the_results": {"doubts": ["It's magnetic in r²SCAN+rVV10 (11.3 μB over all atoms) but hardly or not at all in RPBE, so that may be r²SCAN's known excess of magnetism."]}}], "from_the_starting_surface": [{"leaves_as": "Rh(g)", "its_unpaired_electrons_in_r²SCAN+rVV10": 3, "energy_eV": {"r²SCAN+rVV10": 6.48, "RPBE": 5.55, "rev-vdW-DF2": 6.83}, "methods_on_the_sign": "they agree", "bonds_cut": {"Rh–Rh": 8}, "atoms_tried": 1, "largest_move_of_the_rest_Å": 0.04, "doubts": ["Some of these results are doubtful; see the notes after them."], "notes_on_the_results": {"doubts": ["In r²SCAN+rVV10 the program warned of: unconfirmed nonmagnetic state."]}}]}, "the_modified_layer": {"about": "All in r²SCAN+rVV10, as means over each group. For the surface's own atoms, two numbers are the values before and after the modification. Bonds are judged by distance. A back bond joins two of the starting surface's atoms, other than H and terminal groups, and counts as broken once it's 25% longer or another atom has gone into it. ICOHP (more negative for a stronger covalent bond, and not a bond energy) and the bond order ICOBI come from our DFT code's own, still provisional projection, and compare only between bonds of the same elements. Bader's charges are left out where their basins are in doubt. Löwdin's depend on the projection, and show only trends.", "added_atoms": [{"atoms": "8 S, bonded to 4 Rh", "height_over_those_Å": 1.22, "Bader_charge_e": -0.31, "Löwdin_charge_e": -0.11, "S–Rh": {"length_Å": 2.332, "range_Å": [2.28, 2.41], "ICOHP_eV": -2.73, "ICOBI": 0.44}}, {"atoms": "3 S, bonded to 6 Rh, with at least one of those over 0.6 Å above it", "height_over_those_Å": 0.23, "Bader_charge_e": -0.33, "Löwdin_charge_e": 0.1, "S–Rh": {"length_Å": 2.324, "range_Å": [2.15, 2.62], "ICOHP_eV": -2.48, "ICOBI": 0.33}}, {"atoms": "1 S, bonded to 3 Rh", "height_over_those_Å": 1.62, "Bader_charge_e": -0.4, "Löwdin_charge_e": -0.28, "S–Rh": {"length_Å": 2.336, "range_Å": [2.3, 2.35], "ICOHP_eV": -2.9, "ICOBI": 0.51}}], "lowest_and_highest_added_atom_over_the_starting_top_Å": [-0.57, 3.27], "mean_distance_to_the_nearest_like_added_atom_Å": {"S": 3.31}, "the_surface's_atoms": [{"atoms": "5 Rh, bonded to 1 S of the added atoms", "rise_Å": -0.03, "Bader_charge_e": [0.05, 0.04], "change_of_Löwdin_charge_e": -0.03, "back_bonds_an_atom": {"before": 12.0, "kept": 11.0, "broken": 1.0}, "kept_back_bonds": {"to": "Rh", "length_Å": [2.667, 2.717], "ICOHP_eV": [-1.19, -1.08], "ICOBI": [0.213, 0.193]}}, {"atoms": "12 Rh, bonded to 2 S of the added atoms", "rise_Å": 0.14, "Bader_charge_e": [-0.02, 0.15], "change_of_Löwdin_charge_e": 0.11, "back_bonds_an_atom": {"before": 9.0, "kept": 8.4, "broken": 0.6}, "kept_back_bonds": {"to": "Rh", "length_Å": [2.657, 2.73], "ICOHP_eV": [-1.29, -1.03], "ICOBI": [0.25, 0.204]}}, {"atoms": "4 Rh, bonded to 3 S of the added atoms", "rise_Å": 0.3, "Bader_charge_e": [-0.04, 0.21], "change_of_Löwdin_charge_e": 0.16, "back_bonds_an_atom": {"before": 8.0, "kept": 8.0}, "kept_back_bonds": {"to": "Rh", "length_Å": [2.65, 2.816], "ICOHP_eV": [-1.33, -0.86], "ICOBI": [0.267, 0.189]}}, {"atoms": "3 lifted Rh, bonded to 4 S of the added atoms", "rise_Å": 1.66, "Bader_charge_e": [-0.04, 0.37], "change_of_Löwdin_charge_e": 0.25, "back_bonds_an_atom": {"before": 8.0, "kept": 4.0, "broken": 4.0}, "kept_back_bonds": {"to": "Rh", "length_Å": [2.678, 2.899], "ICOHP_eV": [-1.44, -0.65], "ICOBI": [0.283, 0.175]}}], "broken_back_bonds_in_the_cell": 12, "the_cell's_net_and_summed_absolute_moments_μB": {"after": [8.82, 10.8], "note": "9.8 of that last sum lies on the held atoms at the slab's back, and not in the modified layer."}}, "levels_eV": {"work_function_before_and_after": {"r²SCAN+rVV10": [5.2, 5.42], "RPBE": [4.92, 5.13], "rev-vdW-DF2": [5.38, 5.42]}, "its_change": {"r²SCAN+rVV10": 0.22, "RPBE": 0.21, "rev-vdW-DF2": 0.05}}, "other_structures": {"others_that_r²SCAN+rVV10_relaxed_to_within_0.01_to_0.2_eV_a_cell": 1, "some_with_other_sites_or_bonds (which needn't be the next lowest)": [{"r²SCAN+rVV10_energy_above_this_one_eV_a_cell": 2.36, "added_atoms": "8 S bonded to 4 Rh; 4 S bonded to 3 Rh. Broken bonds of the surface's own: 0."}]}, "structure": {"about": "Relaxed in r²SCAN+rVV10, in Cartesian Å, and without its 32 deepest atoms.", "cell": [[10.714, 0.0, 0.0], [0.0, 10.714, 0.0], [0.0, 0.0, 27.0]], "added": ["S 5.07 2.40 12.78", "S 2.11 2.77 11.52", "S 5.45 10.15 11.52", "S 8.33 2.95 11.28", "S 5.63 5.65 11.28", "S 10.67 10.67 11.03", "S 2.63 7.99 11.03", "S 8.13 8.05 11.00", "S 0.01 5.45 11.00", "S 3.67 0.99 9.09", "S 3.99 4.15 8.94", "S 6.82 1.32 8.94"], "others": ["Rh 3.84 1.17 11.27", "Rh 4.24 3.82 11.11", "Rh 6.50 1.56 11.11", "Rh 6.78 4.10 9.87", "Rh 4.04 6.61 9.81", "Rh 4.01 9.37 9.81", "Rh 9.29 1.36 9.81", "Rh 1.33 1.33 9.81", "Rh 6.73 9.41 9.76", "Rh 1.37 4.05 9.76", "Rh 6.74 6.77 9.64", "Rh 9.45 4.06 9.64", "Rh 1.32 9.36 9.63", "Rh 9.39 9.38 9.62", "Rh 1.34 6.71 9.62", "Rh 9.40 6.72 9.59", "Rh 5.32 0.02 7.76", "Rh 2.70 2.64 7.76", "Rh 5.41 5.39 7.73", "Rh 8.07 2.73 7.73", "Rh 5.40 2.72 7.73", "Rh 5.36 8.05 7.73", "Rh 0.02 2.68 7.73", "Rh 8.05 5.37 7.71", "Rh 10.70 0.02 7.69", "Rh 2.70 8.02 7.69", "Rh 0.01 8.05 7.68", "Rh 0.02 5.35 7.66", "Rh 8.03 8.06 7.66", "Rh 8.06 10.69 7.66", "Rh 2.66 5.38 7.66", "Rh 2.59 10.63 7.58", "Rh 6.70 6.70 5.79", "Rh 9.38 4.02 5.79", "Rh 9.38 6.70 5.79", "Rh 6.68 9.37 5.79", "Rh 1.34 4.00 5.79", "Rh 4.03 6.71 5.78", "Rh 9.39 1.35 5.78", "Rh 1.32 1.34 5.77", "Rh 4.02 9.35 5.77", "Rh 6.72 4.04 5.77", "Rh 9.39 9.36 5.76", "Rh 1.33 6.71 5.76", "Rh 4.03 4.02 5.75", "Rh 6.70 1.35 5.75", "Rh 4.01 1.33 5.75", "Rh 1.30 9.34 5.75"]}, "notes_on_the_results": {"doubts": ["It's magnetic in r²SCAN+rVV10 (10.8 μB over all atoms) but hardly or not at all in RPBE, so that may be r²SCAN's known excess of magnetism.", "Of the starting surface: In r²SCAN+rVV10 the program warned of: unconfirmed nonmagnetic state."]}, "run_times": ["r²SCAN+rVV10 relaxation of the starting surface in our DFT code, with other functionals' single points (80 atoms): 3,024 s on 16 vCPUs (AMD EPYC).", "r²SCAN+rVV10 relaxations of a gas in our DFT code, with other functionals' single points, 5 runs (1 to 3 atoms): 29 to 671 s each on 8 vCPUs (AMD EPYC).", "relaxations with the treatment undone, on the learned potential PET-MAD-S (1.6): 25 s on 32 vCPUs (Intel Xeon 6975P-C).", "r²SCAN+rVV10 relaxations of the surfaces that products leave behind, in our DFT code, with other functionals' single points, 2 runs (79 to 91 atoms): 1,570 to 3,325 s each on 32 vCPUs (AMD EPYC).", "basin hopping on the learned potentials PET-MAD-XS and PET-MAD-S (1.6), 2 runs (92 atoms): 2,012 to 2,013 s each on 16 vCPUs (AMD EPYC).", "random changes to structures, with no calculation: 11 s on 4 vCPUs (Intel Xeon).", "relaxations with a learned potential, and not DFT, 4 runs (92 atoms): 1 to 21 s each on one shared H100.", "r²SCAN+rVV10 relaxations of a coverage's candidates in our DFT code, with other functionals' single points, 2 runs (92 atoms): 8,891 to 8,975 s each on 32 vCPUs (AMD EPYC, Intel Xeon)."]}